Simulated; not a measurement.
{"formula": "CuInCr4S8", "space_group": "R3m", "property": "magnetic ground state among collinear orders", "method": {"name": "r²SCAN", "program": "dft", "known_error": "On metals of V to Ni other than oxides and halides in our tests, it told rightly whether a magnet has a net moment or is an antiferromagnet in 82 of 96, made strong magnets' net moments 14% too large on average, and gave moments to 13 of 22 that have no magnetic order. Its competing phases and elements may have used any of our builds. Put on one zero, their energies agreed within 0.13 meV per atom in nine of ten, but about one magnetic run in fifty ended in another state."}, "notes": ["The moments are spins alone, and a site's is that within a sphere whose radius is about 0.4 of its atom's shortest bond.", "A label such as Cr1 counts that element's sites, in the structure's order.", "The polarisation is averaged over about 0.1 eV.", "Without a U, r²SCAN can turn an insulating sulfide or selenide with moments into a metal, as r²SCAN did GaV₄S₈ in our tests, though most such metals had no gap in HSE06 either.", "r²SCAN can give a metal moments that are too large, or that the real one lacks, and can choose the wrong order."], "caution": "Some of these results are doubtful; see the notes after them.", "structure": {"cell": {"a": 7.081, "c": 17.882}, "sites": [["Cu", "3a", 0, 0, 0], ["In", "3a", 0, 0, 0.3686], ["Cr", "3a", 0, 0, 0.7447], ["Cr", "9b", 0.1631, 0.8369, 0.2063], ["S", "3a", 0, 0, 0.1309], ["S", "3a", 0, 0, 0.6121], ["S", "9b", 0.1612, 0.8388, 0.4645], ["S", "9b", 0.1705, 0.8295, 0.9471]], "relaxed_in": "r²SCAN", "starting_structure": "a calculated one from the Materials Project"}, "values": {"magnetic_order": "ferromagnetic", "kind_of_order_is_decided_in_this_method": true, "net_moment_μB_per_formula_unit": 12.0, "magnetisation_T": 0.54, "site_moments_μB": {"Cu": -0.14, "In": 0.04, "Cr1": 3.01, "Cr2": 2.8, "S1": -0.11, "S2": -0.1, "S3": -0.12, "S4": -0.08}, "spin_polarisation_at_fermi_level_percent": 100, "whole_band_gap_of_the_insulating_spin_eV": 1.24, "list_of_orders": [{"order": "parallel spins", "energy_meV_per_magnetic_atom": 0}, {"order": "spins opposed in none of the Cr2–Cr2 pairs at 3.47 Å and 1/3 of the Cr1–Cr2 pairs at 4.22 Å", "energy_meV_per_magnetic_atom": 13.7}, {"order": "spins opposed in 2/3 of the Cr2–Cr2 pairs at 3.47 Å and 1/3 of the Cr1–Cr2 pairs at 4.22 Å", "energy_meV_per_magnetic_atom": 32}]}, "ground_state": {"method": "r²SCAN", "program": "dft", "energy_above_hull_meV_per_atom": 111}, "notes_on_the_results": {"notes": ["By their coarse meshes of k-points, the list's energies can be several meV off.", "The crystal lies 111 meV per atom above another structure of this formula, one built by analogy with a form of AgInCr₄S₈, in space group F-43m.", "This is the lowest state found from 11 collinear starts. The list's distances and energies, per Cr, are from rougher runs with fewer k-points, on the structure relaxed from parallel spins. With the two compared states relaxed and with the full k-points, the best other state lies 11.1 meV per Cr higher. The list leaves out further states, from +42 up.", "The Cr ions lie on a symmetry axis and, by a rough count from the net moment, may have their d level partly filled, and no run started from a Jahn–Teller distortion that alternates from ion to ion. So r²SCAN could have missed a gap that needs such a distortion, or an order of the orbitals or charges.", "It is a half-metal, with its gap in the minority spin."]}}